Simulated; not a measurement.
{"conductor": "NiAl (CsCl type)", "boundary": "Σ3 (111)[1-10] symmetric tilt boundary", "disorientation_deg": 60.0, "guest": "Al in place of Ni", "series": ["The resistance that guests add to the Σ3 (111)[1-10] symmetric tilt boundary of NiAl (CsCl type)", "The resistance that Al adds to conductors' grain boundaries"], "method": "Landauer transmission at zero bias between two semi-infinite perfect crystals, from plane-wave PAW DFT in our DFT code, in r²SCAN, PBEsol and LAK (the meta-GGA of Lebeda, Aschebrock and Kümmel), all on one structure. The junction's potential comes from a slab of 61 atoms, with about 15 Å or more of each crystal, k-points that span 38 Å or more, a Gaussian smearing of 0.1 eV and no search for lower electronic states. Each crystal's potential comes from a bulk run of its own. The plane waves fade out smoothly around 480 eV in r²SCAN, 360 eV in PBEsol and 570 eV in LAK. The conductance per area, G, is averaged over the electrons' energies at 300 K, with the atoms at rest, and is summed over 1,433 inequivalent k-points in r²SCAN, which the program refined. With G₁ and G₂ the perfect crystals' ballistic conductances, the specific resistance is 1/G − (1/G₁ + 1/G₂)/2, a formula that takes the arriving electrons' directions to be randomised. 1 fΩ m² is 10⁻¹⁵ Ω m². Those sizes and methods are of the cell with 7.04 guests per nm². The clean boundary has the same cutoffs, in its own repeat.", "structure_found_by": "The clean boundary is flat, ordered and at 0 K. 665 trials on interatomic potentials, ranked by the learned potential PET-MAD, proposed its forms, at the crystal's own composition. r²SCAN relaxed the best in a periodic bicrystal, whose boundaries are about 14 Å apart, and this is the lowest that ended soundly, or the simplest that ties with it. It was then set between two perfect crystals at r²SCAN's lattice, which were held at the offset of that bicrystal's grains, and r²SCAN relaxed the 21 Å between them again, in a slab with about 7 Å or more of each. At 1.76 guests per nm², a learned potential proposed the guest's sites, r²SCAN relaxed 2 of them, and the lowest sound one was taken. Each denser cell starts from that site in a smaller repeat, with no new search, so it needn't be the lowest form at its coverage, and whether it would form wasn't calculated. Every cell was relaxed as a bicrystal with guests at one of its two boundaries, whose grains could part and slide, and then between perfect crystals as the clean one was. The guests are an ordered array, and not a random one. The dilute guest had no moment over 0.1 μB, so no cell has spin.", "tests": "On 15 ordered grain boundaries in 11 conductors, 25 Å of each crystal in the slab changed the resistance by at most 0.5%. Relaxing a region about 10 Å thicker around each of those boundaries changed its resistance by at most 2%. As a second code, SIESTA with TBtrans repeated 200 of our smaller ordered boundaries in PBEsol, on the same structures and by the same formula. Of those, 95 had a guest, and 183 were drawn at random. It gave no result on 2 more. Our DFT code's whole resistance differed from SIESTA's by a median 1.3%, and by at most 20%. In seven null tests, in which the guest was the host's own atom in a shaken supercell, the resistance came within 1.5% of the clean boundary's, and our margin for a real change is twice that. Without the refined run, what the guests add in the main method moved by a median 0.2% of the clean boundary's resistance, and by at most 3%, in 51 cells of 19 cases. A null test at copper's coherent twin was then 3.6% off, so without that run the margin is 7% at a boundary that reflects under a tenth.", "lab_check": "We found no usable measurement of what a known amount of an impurity adds to a boundary's resistance. On elemental metals' clean boundaries this method missed its lab check, as in earlier studies, since real polycrystals resisted up to several times as much.", "the_dilute_site": {"about": "In r²SCAN, PBEsol and RPBE, on r²SCAN's structures, scaled to each method's lattice, at a fixed length and at 0 K. A negative energy favours the boundary over the guest's lowest such site in the bulk. In 20 tests, twice the area moved such an energy by about 0.04 eV on average (3 to 6% of the mean size), and by 0.2 eV at most. The lab check above isn't of these energies.", "sort": "in place of Ni", "distance_from_the_boundary's_plane_A": 1.06, "segregation_energy_eV": {"r²SCAN": -0.7, "PBEsol": -0.71, "RPBE": -0.69}}, "by_coverage": [{"guests_per_nm2": 1.76, "guests'_spacing_along_their_rows_and_between_those_A": [8.1, 7.0], "doubts": ["Some of these results are doubtful; see the notes after them."], "results": {"r²SCAN": {"specific_resistance_fOhm_m2": 0.768, "conductance_per_fOhm_m2": 0.5907, "perfect_crystal's_ballistic_conductance_per_fOhm_m2": 1.08, "percent_of_channels_reflected": 45.3, "program's_estimate_of_the_k_sum's_error_in_the_conductance_percent": 0.8}, "PBEsol": {"specific_resistance_fOhm_m2": 0.748, "conductance_per_fOhm_m2": 0.5989, "perfect_crystal's_ballistic_conductance_per_fOhm_m2": 1.08, "percent_of_channels_reflected": 44.8, "program's_estimate_of_the_k_sum's_error_in_the_conductance_percent": 0.7}, "LAK": {"specific_resistance_fOhm_m2": 0.783, "conductance_per_fOhm_m2": 0.5851, "perfect_crystal's_ballistic_conductance_per_fOhm_m2": 1.08, "percent_of_channels_reflected": 45.8, "program's_estimate_of_the_k_sum's_error_in_the_conductance_percent": 0.6}}, "clean_boundary's_specific_resistance_fOhm_m2": {"r²SCAN": 0.7, "PBEsol": 0.679, "LAK": 0.718}, "added_resistance_fOhm_m2": {"r²SCAN": 0.068, "PBEsol": 0.069, "LAK": 0.065}, "added_as_percent_of_the_clean": {"r²SCAN": 10, "PBEsol": 10, "LAK": 9}, "agreement": "All 3 methods with a value have it raise the resistance, by 9% to 10%.", "in_r²SCAN": {"guest's_neighbours_within_1.25_times_its_shortest_bonds_A": {"Ni": [2.26, 2.66, 2.66, 2.66], "Al": [2.57, 2.59, 2.59, 2.59, 2.74, 2.74, 2.74]}, "widening_over_the_clean_boundary_A": 0.08, "grains'_slide_from_the_start_A": 0.0, "largest_change_in_a_distance_under_3.5_A_from_the_start_A": 0.02, "guest's_Bader_charge_e": "left out, as the program doubted its basins"}, "notes_on_the_results": {"doubts": ["In r²SCAN and PBEsol and LAK this cell or the clean one lacks the second, refined self-consistent run, so their difference is less sure."]}}, {"guests_per_nm2": 3.52, "guests'_spacing_along_their_rows_and_between_those_A": [4.0, 7.0], "doubts": ["Some of these results are doubtful; see the notes after them."], "results": {"r²SCAN": {"specific_resistance_fOhm_m2": 0.921, "conductance_per_fOhm_m2": 0.542, "perfect_crystal's_ballistic_conductance_per_fOhm_m2": 1.08, "percent_of_channels_reflected": 49.9, "program's_estimate_of_the_k_sum's_error_in_the_conductance_percent": 0.7}, "PBEsol": {"specific_resistance_fOhm_m2": 0.896, "conductance_per_fOhm_m2": 0.5504, "perfect_crystal's_ballistic_conductance_per_fOhm_m2": 1.09, "percent_of_channels_reflected": 49.3, "program's_estimate_of_the_k_sum's_error_in_the_conductance_percent": 0.8}, "LAK": {"specific_resistance_fOhm_m2": 0.936, "conductance_per_fOhm_m2": 0.5371, "perfect_crystal's_ballistic_conductance_per_fOhm_m2": 1.08, "percent_of_channels_reflected": 50.3, "program's_estimate_of_the_k_sum's_error_in_the_conductance_percent": 0.7}}, "clean_boundary's_specific_resistance_fOhm_m2": {"r²SCAN": 0.7, "PBEsol": 0.679, "LAK": 0.718}, "added_resistance_fOhm_m2": {"r²SCAN": 0.222, "PBEsol": 0.217, "LAK": 0.218}, "added_as_percent_of_the_clean": {"r²SCAN": 32, "PBEsol": 32, "LAK": 30}, "agreement": "All 3 methods with a value have it raise the resistance, by 30% to 32%.", "in_r²SCAN": {"guest's_neighbours_within_1.25_times_its_shortest_bonds_A": {"Ni": [2.27, 2.6, 2.6, 2.83], "Al": [2.61, 2.61, 2.61, 2.61, 2.73, 2.73, 2.74]}, "widening_over_the_clean_boundary_A": 0.2, "grains'_slide_from_the_start_A": 0.05, "largest_change_in_a_distance_under_3.5_A_from_the_start_A": 0.19, "guest's_Bader_charge_e": "left out, as the program doubted its basins"}, "notes_on_the_results": {"doubts": ["In r²SCAN and PBEsol and LAK this cell or the clean one lacks the second, refined self-consistent run, so their difference is less sure."]}}, {"guests_per_nm2": 7.04, "guests'_spacing_along_their_rows_and_between_those_A": [4.0, 3.5], "doubts": ["Some of these results are doubtful; see the notes after them."], "results": {"r²SCAN": {"specific_resistance_fOhm_m2": 1.44, "conductance_per_fOhm_m2": 0.4219, "perfect_crystal's_ballistic_conductance_per_fOhm_m2": 1.08, "percent_of_channels_reflected": 60.9, "program's_estimate_of_the_k_sum's_error_in_the_conductance_percent": 0.7}, "PBEsol": {"specific_resistance_fOhm_m2": 1.34, "conductance_per_fOhm_m2": 0.4416, "perfect_crystal's_ballistic_conductance_per_fOhm_m2": 1.08, "percent_of_channels_reflected": 59.3, "program's_estimate_of_the_k_sum's_error_in_the_conductance_percent": 0.8}, "LAK": {"specific_resistance_fOhm_m2": 1.51, "conductance_per_fOhm_m2": 0.4107, "perfect_crystal's_ballistic_conductance_per_fOhm_m2": 1.08, "percent_of_channels_reflected": 61.9, "program's_estimate_of_the_k_sum's_error_in_the_conductance_percent": 0.7}}, "clean_boundary's_specific_resistance_fOhm_m2": {"r²SCAN": 0.7, "PBEsol": 0.679, "LAK": 0.718}, "added_resistance_fOhm_m2": {"r²SCAN": 0.744, "PBEsol": 0.663, "LAK": 0.789}, "added_as_percent_of_the_clean": {"r²SCAN": 106, "PBEsol": 98, "LAK": 110}, "agreement": "All 3 methods with a value have it raise the resistance, by 98% to 110%.", "in_r²SCAN": {"guest's_neighbours_within_1.25_times_its_shortest_bonds_A": {"Ni": [2.37, 2.56, 2.56, 2.56], "Al": [2.69, 2.69, 2.69, 2.74, 2.74, 2.74, 2.75]}, "widening_over_the_clean_boundary_A": 0.54, "grains'_slide_from_the_start_A": 0.01, "largest_change_in_a_distance_under_3.5_A_from_the_start_A": 0.48, "guest's_Bader_charge_e": 1.7}, "notes_on_the_results": {"doubts": ["In r²SCAN and PBEsol and LAK this cell or the clean one lacks the second, refined self-consistent run, so their difference is less sure."]}}], "the_boundary": {"about": "In r²SCAN, for the clean boundary in the periodic bicrystal. A bond joins unlike atoms within 3.1 Å. An atom is disturbed if its neighbours lie, as a root mean square, over a tenth of the shortest bond from their places in either grain.", "lattice_constants_A": [2.864, 2.864, 2.864], "energy_J_m2": 0.834, "excess_volume_A3_per_A2": 0.34, "repeat's_area_A2": 14.2, "the_boundary's_plane_is": "a mirror", "disturbed_atoms_per_nm2": 35.2, "net_bonds_missing_per_nm2": 14.1, "shortest_distances_A": {"bicrystal": {"Al–Al": 2.83, "Al–Ni": 2.34, "Ni–Ni": 2.36}, "bulk": {"Al–Al": 2.86, "Al–Ni": 2.48, "Ni–Ni": 2.86}}}, "structure_at_7.04_guests_per_nm2": {"guest's_place_among_the_atoms_between_counted_from_0": 11, "repeat_in_the_plane_A": [[4.05, 0.0, 0.0], [2.025, 3.5074, 0.0]], "lower_crystal": {"fills_the_heights_below_A": 3.029, "vectors_A": [[-2.025, 3.5074, 0.0], [-4.05, 0.0, 0.0], [-2.025, 1.1691, 1.6534]], "atoms_A": [["Ni", 3.041, 1.759, 4.269], ["Al", 3.041, 1.759, 6.749]]}, "atoms_between_A": [["Al", 5.066, 2.928, 3.445], ["Ni", 3.041, 1.759, 4.243], ["Al", 1.016, 0.59, 5.101], ["Ni", 5.066, 2.928, 5.93], ["Al", 3.041, 1.759, 6.696], ["Ni", 1.016, 0.59, 7.622], ["Al", 5.066, 2.929, 8.431], ["Ni", 3.041, 1.76, 9.1], ["Al", 1.016, 0.591, 10.074], ["Al", 3.042, 1.76, 11.488], ["Ni", 5.067, 2.929, 11.774], ["Al", 1.017, 0.591, 12.821], ["Al", 5.067, 2.928, 14.243], ["Ni", 1.017, 0.59, 15.191], ["Al", 3.042, 1.759, 15.894], ["Ni", 5.067, 2.928, 16.695], ["Al", 1.017, 0.59, 17.612], ["Ni", 3.042, 1.759, 18.393], ["Al", 5.067, 2.928, 19.219], ["Ni", 1.018, 0.59, 20.073], ["Al", 3.043, 1.759, 20.873], ["Ni", 5.068, 2.929, 21.706], ["Al", 1.018, 0.591, 22.532], ["Ni", 3.044, 1.76, 23.35], ["Al", 5.069, 2.929, 24.182]], "upper_crystal": {"fills_the_heights_above_A": 24.59, "vectors_A": [[2.025, -3.5074, 0.0], [4.05, 0.0, 0.0], [2.025, -1.1691, 1.6534]], "atoms_A": [["Ni", 3.044, 1.76, 18.39], ["Al", 3.044, 1.76, 20.87]]}}, "run_times": ["r²SCAN relaxation between two leads, in our DFT code, 2 runs (41 atoms): 14 to 204 s each on 16 vCPUs (AMD EPYC, Intel Xeon).", "r²SCAN relaxation of a bicrystal and its third vector, in our DFT code (128 atoms): 13 s on one H100.", "r²SCAN relaxation of a bicrystal and its third vector, in our DFT code (128 atoms): 12 s on 32 vCPUs (AMD EPYC).", "r²SCAN relaxation between two leads, in our DFT code, 2 runs (82 to 160 atoms): 66 to 141 s each on 32 vCPUs (AMD EPYC, Intel Xeon).", "r²SCAN transmission in our DFT code, 2 runs (122 to 240 atoms): 672 to 4,874 s each on 32 vCPUs (AMD EPYC, AMD EPYC 9755).", "PBEsol transmission in our DFT code, 2 runs (122 to 240 atoms): 888 to 8,908 s each on 32 vCPUs (Intel Xeon).", "LAK transmission in our DFT code, 2 runs (122 to 240 atoms): 2,119 to 11,951 s each on 32 vCPUs (AMD EPYC 9755, Intel Xeon).", "r²SCAN transmission in our DFT code, 2 runs (61 atoms): 159 to 607 s each on 16 vCPUs (AMD EPYC 9R45, Intel Xeon 6975P-C).", "PBEsol transmission in our DFT code, 2 runs (61 atoms): 201 to 488 s each on 16 vCPUs (AMD EPYC, Intel Xeon).", "LAK transmission in our DFT code, 2 runs (61 atoms): 148 to 1,675 s each on 16 vCPUs (AMD EPYC, AMD EPYC 9755).", "r²SCAN relaxation of a bicrystal and its third vector, in our DFT code, 4 runs (32 to 64 atoms): 16 to 134 s each on 16 vCPUs (AMD EPYC 9755, Intel Xeon, Intel Xeon 6975P-C)."]}